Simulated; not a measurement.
{"material": "amorphous Hf₆₃Ti₂₀La₁₇ oxide", "nominal_atomic_percent": {"Hf": 21.61, "La": 5.83, "O": 65.69, "Ti": 6.86}, "how_its_cells_were_made": "The learned potential PET-MAD-S 1.6 cooled 6 melts of about 102 atoms (starting temperature 4200 to 4300 K) at 92 to 95 K/ps, with its pressure corrected to DFT's, to 45% of their starting temperature, and then to 300 K in a few ps. VASP, in r²SCAN+rVV10 without spin, then relaxed each glass's atoms and volume at 0 K. Springs kept the hot anions from pairing. So fast a quench leaves more disorder than a real glass has, and the composition may really crystallise or unmix.", "cell": "Number 1 of 6. One cell's values scatter about the glass's.", "atoms_in_the_cell": {"Hf": 22, "La": 6, "O": 67, "Ti": 7}, "structure": {"method": "A learned potential's quench, last relaxed in r²SCAN+rVV10 by our DFT code.", "cubic_cell_side_angstrom": 11.136, "positions_angstrom": {"Hf": [[8.92, 9.81, 0.97], [7.66, 0.99, 6.4], [6.88, 1.69, 10.3], [3.52, 8.37, 1.03], [7.25, 4.54, 0.76], [9.47, 5.1, 2.81], [9.53, 10.65, 4.54], [3.07, 8.21, 8.88], [4.35, 3.02, 1.62], [5.71, 6.17, 3.55], [4.65, 0.34, 8.26], [4.23, 2.77, 5.43], [10.78, 9.42, 7.27], [9.82, 1.92, 2.74], [6.14, 7.05, 9.45], [7.76, 10.14, 9.09], [1.73, 5.03, 0.91], [9.81, 3.76, 5.83], [5.04, 5.71, 6.75], [1.4, 4.54, 4.16], [0.65, 10.4, 10.19], [6.94, 3.24, 4.05]], "La": [[4.04, 3.58, 9.22], [0.31, 7.89, 2.56], [5.76, 8.92, 6.13], [6.25, 11.02, 2.74], [0.31, 5.56, 8.37], [1.85, 0.24, 5.34]], "O": [[8.75, 0.29, 2.36], [9.24, 5.2, 0.69], [8.11, 0.09, 10.94], [9.66, 6.77, 3.84], [9.98, 10.25, 9.04], [10.96, 9.79, 0.68], [4.57, 10.03, 1.44], [4.48, 6.9, 5.12], [1.15, 9.04, 8.64], [3.34, 4.09, 0.19], [0.51, 4.56, 6.02], [3.72, 9.8, 7.83], [2.59, 9.8, 10.82], [7.29, 9.12, 1.98], [10.85, 2.58, 1.22], [8.43, 3.0, 10.71], [5.91, 10.83, 9.8], [8.19, 8.67, 10.47], [5.09, 2.16, 3.52], [0.56, 4.37, 10.55], [6.39, 10.85, 7.31], [6.75, 7.82, 4.17], [9.55, 1.97, 6.62], [4.35, 7.24, 2.56], [6.68, 6.28, 0.07], [10.62, 7.0, 10.09], [3.54, 9.44, 4.99], [8.23, 3.33, 2.34], [9.24, 5.04, 7.2], [2.04, 6.95, 0.74], [3.07, 1.39, 1.38], [7.56, 6.04, 2.53], [3.47, 1.09, 9.77], [11.08, 1.18, 10.13], [0.37, 5.4, 2.41], [10.98, 0.81, 3.98], [0.18, 9.67, 5.34], [5.47, 4.58, 4.88], [7.34, 10.67, 4.84], [2.77, 4.23, 2.6], [5.81, 3.42, 11.04], [10.54, 3.04, 8.69], [1.85, 6.62, 4.31], [10.63, 3.61, 3.86], [2.37, 8.88, 2.69], [6.34, 2.39, 5.86], [8.34, 4.55, 4.65], [4.7, 7.47, 7.77], [5.56, 5.29, 8.69], [8.42, 1.8, 4.44], [4.44, 7.83, 10.39], [2.39, 6.38, 8.53], [8.25, 1.04, 8.53], [6.9, 6.42, 6.43], [5.74, 2.12, 8.69], [9.55, 9.21, 3.26], [3.81, 4.11, 6.87], [8.13, 6.25, 9.18], [9.35, 7.7, 1.36], [0.52, 0.38, 7.41], [2.35, 2.77, 4.76], [3.83, 1.16, 6.51], [9.99, 7.6, 7.22], [9.13, 10.46, 6.58], [5.54, 1.26, 0.85], [7.18, 8.4, 8.13], [5.8, 4.37, 2.35]], "Ti": [[10.39, 2.99, 10.62], [3.91, 0.29, 0.3], [8.2, 7.81, 3.04], [3.18, 7.9, 4.09], [9.07, 6.89, 10.79], [10.24, 1.23, 8.28], [8.41, 6.64, 7.42]]}}, "density": {"method": "The volume that VASP's r²SCAN+rVV10 gave after the learned potential's quench.", "known_error": "It was 4% from the measured density (root mean square) in 45 oxide glasses and dense films.", "g_per_cm3": 7.42}, "thermal_conductivity": {"method": "Calculated by the harmonic theory of Allen and Feldman, in r²SCAN+rVV10 without spin, by our plane-wave PAW DFT code. That relaxed the cell's atoms again at its volume, to 0.003 eV/Å, and found its force constants by perturbation theory, at 500 eV and Γ. They were interpolated to 4×4×4 wavevectors, with the long-ranged forces of the Born charges. A mode's diffusivity sums its couplings to the others by the heat flux, and we gave that sum's delta function a Gaussian's standard deviation of 1.1 meV, which is four spacings of the lower half of the modes. The modes have Bose–Einstein statistics, and the structure is frozen at every temperature. Anharmonicity, the long free paths of sound waves, any electrons' heat and a film's interfaces are left out.", "known_error": "It usually reads low, and it failed its check on films. For about 55 bulk oxide glasses at room temperature, it gave a median 0.8 of the measured value, and 0.65 to 1.1 for eight in ten. About a quarter of those were measured as diffusivities, which we multiplied by our own heat capacities. For 19 oxide and nitride films the median was 0.8 too, but that range was 0.5 to 1.6, and it predicted the changes between one laboratory's films no better than assuming none. In–Zn and In–Ga–Zn oxides read 0.45 to 0.75, and no oxide of Hf or Zr could be checked. Other temperatures are nearly unchecked, and the cold values can be much lower still, as Si₃N₄'s was at 100 K.", "at_300_k_w_per_m_k": 0.734, "along_x_y_and_z_at_300_k_w_per_m_k": [0.708, 0.751, 0.744], "by_temperature_w_per_m_k": {"100 K": 0.364, "150 K": 0.499, "200 K": 0.602, "250 K": 0.679, "300 K": 0.734, "400 K": 0.804, "500 K": 0.843, "600 K": 0.866}}, "dielectric_response": {"method": "Perturbation theory in r²SCAN+rVV10 by our DFT code, on a shifted 2×2×2 mesh, with the ions' part from the harmonic modes at Γ. One soft mode can dominate that part in a cell.", "known_error": "These weren't themselves checked against measurements. In 356 oxide cells both constants were a median 2% above those of a method in VASP, whose static constant erred by about 25% against measured oxides. That one was 1.6 to 1.8 times too high for five of nine films with much La or Zr, and only 0.4 to 0.6 of the four highest measured constants, those of Nb₂O₅, SrTa₂O₆, LaLuO₃ and a bismuth borate.", "electronic_dielectric_constant": 4.25, "static_dielectric_constant": 18.2, "mean_born_charges_e": {"Hf": 4.89, "La": 4.34, "O": -2.47, "Ti": 4.54}}, "run_times": ["r²SCAN+rVV10 relaxation, perturbation theory with a field and Allen–Feldman sums in our DFT code (102 atoms): 809 s on 16 vCPUs (AMD EPYC)."]}